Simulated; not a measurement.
{"formula": "Ca5Ga2P6", "space_group": "Pbam", "property": "spin–orbit splittings at the band edges", "method": {"name": "r²SCAN with spin–orbit coupling", "program": "dft", "known_error": "In our tests on 11 semiconductors with no atom heavier than tellurium, r²SCAN's split-off energies were typically 5% under the measured ones (in Carrier and Wei, arXiv:cond-mat/0403409), while its gaps are usually too narrow, and its spin splittings have had only one test against measurement (Sakano et al., arXiv:1205.3005)."}, "notes": ["The bands, and so the gap, were made self-consistent with spin–orbit coupling, with no atom moved.", "The crystal has an inversion, which with time reversal keeps every level twofold, so no band's spins are split.", "Coordinates of k are in the reciprocal axes of the conventional cell."], "structure": {"cell": {"a": 11.118, "b": 12.781, "c": 4.01}, "sites": [["Ca", "2a", 0, 0, 0], ["Ca", "4g", 0.0866, 0.2547, 0], ["Ca", "4g", 0.177, 0.5133, 0], ["Ga", "4h", 0.174, 0.7124, 0.5], ["P", "4g", 0.161, 0.8158, 0], ["P", "4h", 0.0153, 0.413, 0.5], ["P", "4h", 0.1569, 0.1002, 0.5]], "relaxed_in": "r²SCAN", "starting_structure": "a guess, made by putting other elements into another crystal's structure, and relaxing or resizing it with learned potentials"}, "values": {"r²SCAN_gap_without_the_coupling_eV": 0.54, "r²SCAN_gap_with_the_coupling_eV": 0.55, "valence_top_at": "zone-boundary point k = (0, 0.5, 0)", "conduction_bottom_at": "near k = (0, 0.38, 0)", "valence_spin_splitting_meV": 0, "valence_spin_splitting_coefficient_α_eV_Å": 0, "conduction_spin_splitting_meV": 0, "conduction_spin_splitting_coefficient_α_eV_Å": 0}, "ground_state": {"method": "r²SCAN", "program": "dft", "energy_above_hull_meV_per_atom": 0, "magnetic_order": "none"}, "notes_on_the_results": {"notes": ["Without the coupling, neither edge is a threefold level that lies clear of the other bands, so no split-off energy is given.", "The remaining notes are on the crystal's structure and ground state.", "At its size, the gap in r²SCAN is typically 20 to 40% too narrow, by our tests, and can be under half the real one."]}, "run_times": {"this_property": ["r²SCAN+SOC single point with band energies (26 atoms, 32 k-points, with a search for the band edges over many further k-points): 30 s on 16 vCPUs (AMD EPYC)."]}}